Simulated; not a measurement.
{"formula": "AuSn", "space_group": "P2_1/m", "property": "surface energy and work function", "of": {"face": "(0 0 1)", "termination": "Au, with Sn at 0.47 Å beneath it as cut"}, "method": {"name": "r²SCAN on a slab", "program": "dft", "known_error": "In our r²SCAN tests, work functions were 0.2 eV too low on average and up to 0.7 (37 faces of 16 crystals), and five elements' mean surface energies within 21% of measurement; compounds' are untested."}, "notes": ["The surface stress is rough: in our test on one face of a metal, it went from 0.8 to 1.9 N/m with the mesh and the thickness.", "The cut breaks 12.4 Au–Au (3.05 Å) and 12.4 Au–Sn (2.92 Å) bonds per nm², for the two new faces together.", "The slab is bare and stoichiometric. A learned potential (PET-OMat) chose its cut and starting positions, from which r²SCAN relaxed it. A reconstruction may have been missed, and no other thickness was tried.", "The values leave out spin–orbit coupling."], "values": {"surface_energy_J_per_m2": 0.5, "work_function_eV": 4.34, "tensile_surface_stress_averaged_over_directions_N_per_m": 1.0, "outer_atoms_move_out_from_slab_middle_A": {"Au": -0.11}}, "structure": {"cell": {"a": 4.292, "b": 3.77, "c": 5.617, "beta": 103.13}, "sites": [["Au", "2e", 0.1748, 0.25, 0.2002], ["Sn", "2e", 0.3073, 0.25, 0.7134]], "relaxed_in": "r²SCAN", "starting_structure": "a calculated one from the Alexandria database", "slab": {"atoms": 12, "thickness_A": 16.4, "surface_cell": {"a": 3.77, "b": 4.29, "gamma": 90.0}}}, "ground_state": {"method": "r²SCAN", "program": "dft", "energy_above_hull_meV_per_atom": 34, "magnetic_order": "none"}, "notes_on_the_results": {"notes": ["The remaining notes are on the crystal's structure and ground state.", "The crystal lies 34 meV per atom above another structure of this formula, a measured one (COD 1510301) in space group P6_3/mmc."]}, "run_times": {"this_property": ["The learned potential PET-OMat, first guess at the structure, which DFT may not use (4 atoms): 13 s on 4 vCPUs (AMD EPYC).", "The learned potential PET-OMat, screening and relaxations of candidate slabs, 3 runs (at most 112 atoms): from 32 s (1 face) to 1.8 min (13 faces) on 16 vCPUs, summing to 3.4 min.", "r²SCAN relaxation in a fixed cell, 4 runs (cell with vacuum): from 17 s (16 atoms, 70 k-points, 4 steps) to 89 s (24 atoms, 49 k-points, 5 steps) on 16 vCPUs, summing to 2.7 min.", "r²SCAN single point, 7 runs: from 12 s (12 atoms, 195 k-points, cell with vacuum) to 85 s (24 atoms, 100 k-points, cell with vacuum) on 16 vCPUs, summing to 4.0 min.", "Together these used 2.7 vCPU-hours.", "These runs were for 4 cuts of its faces together."]}}